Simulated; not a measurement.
{"formula": "Co5Ni4Pt", "space_group": "P1", "property": "relaxed structure and formation energy", "method": {"name": "r²SCAN", "program": "dft", "known_error": "On magnetic metals in our tests, it missed measured formation enthalpies by 0.08 eV per atom and volumes by 2% on average. Its competing phases and elements may have used any of our builds. Put on one zero, their energies agreed within 0.13 meV per atom in nine of ten, but about one magnetic run in fifty ended in another state."}, "notes": ["A learned potential took the relaxation's first steps, and DFT finished it. No distortion of lower symmetry was looked for, except any that an order of spins or orbitals brings, so the crystal may be unstable against one.", "The values with spin–orbit coupling rest on a further run, with no atom moved and the spins started along c. All the others leave it out.", "The hull is built from a list of measured and predicted phases of these elements, in the same method. Most of those were relaxed by a learned potential and then loosely by DFT, which in a few left the potential's cell as it was.", "In our tests the cohesive energies of 22 transition metals missed by 0.4 eV per atom on average, and a compound carries its elements' errors in proportion.", "The states at the Fermi level are averaged over about 0.1 eV.", "A label such as Co1 counts that element's sites, in the structure's order.", "The formation energy is relative to ferromagnetic fcc Co (lower in r²SCAN than its usual form), ferromagnetic fcc Ni and fcc Pt.", "Our list of phases has no other structure of this formula, so none was compared.", "r²SCAN puts the magnetic metals Cr, Fe and Co too low in energy beside many of their compounds, so one that has been made can seem unstable, most of all where that element is among its competing phases. In our tests, the formation energies of CoSb, Co₂P, Zr₂Co, HfCo₂, FeGe, FeSi and Cr₃Si lay about 0.1 to 0.2 eV per atom above measured ones, but those of Pt's alloys with Cr or Fe (CrPt₃, FePt, FePt₃ and Fe₃Pt) lay about as far below.", "r²SCAN can give a metal moments that are too large, or that the real one lacks, and can choose the wrong order."], "structure": {"cell": {"a": 4.341, "b": 4.353, "c": 6.636, "alpha": 103.17, "beta": 108.72, "gamma": 99.33}, "sites": [["Co", "1a", 0, 0, 0], ["Co", "1a", 0.0116, 0.511, 0.5222], ["Co", "1a", 0.415, 0.7086, 0.9049], ["Co", "1a", 0.6035, 0.2931, 0.1016], ["Co", "1a", 0.8014, 0.4031, 0.8044], ["Ni", "1a", 0.2091, 0.1067, 0.7094], ["Ni", "1a", 0.416, 0.2169, 0.4181], ["Ni", "1a", 0.6166, 0.8126, 0.616], ["Ni", "1a", 0.8159, 0.9244, 0.3159], ["Pt", "1a", 0.2098, 0.6075, 0.211]], "relaxed_in": "r²SCAN", "before_relaxation": {"source": "a calculated one from the Alexandria database", "space_group": "P1", "cell": {"a": 4.377, "b": 4.38, "c": 6.701, "alpha": 102.66, "beta": 108.86, "gamma": 99.62}, "sites": [["Co", "1a", 0, 0, 0], ["Co", "1a", 0.0091, 0.5089, 0.5202], ["Co", "1a", 0.413, 0.7061, 0.9049], ["Co", "1a", 0.6016, 0.2901, 0.1021], ["Co", "1a", 0.8031, 0.4046, 0.8056], ["Ni", "1a", 0.2076, 0.1063, 0.7106], ["Ni", "1a", 0.4181, 0.2139, 0.4183], ["Ni", "1a", 0.6141, 0.809, 0.6169], ["Ni", "1a", 0.8156, 0.9199, 0.3145], ["Pt", "1a", 0.2079, 0.6049, 0.2097]]}}, "values": {"formation_energy_eV_per_atom": -0.016, "energy_above_hull_meV_per_atom": 45, "cohesive_energy_eV_per_atom": 4.81, "band_gap_eV": 0.0, "states_at_fermi_level_per_eV_per_atom": 0.89, "unenhanced_sommerfeld_coefficient_mJ_per_K2_per_mol_of_atoms": 2.1, "density_g_per_cm3": 10.76, "volume_Å3_per_atom": 11.18, "magnetic_order": "ferromagnetic", "kind_of_order_is_decided_in_this_method": true, "net_moment_μB_per_formula_unit": 12.56, "formation_energy_with_spin_orbit_eV_per_atom": -0.016, "band_gap_with_spin_orbit_eV": 0.0, "states_at_fermi_level_with_spin_orbit_per_eV_per_atom": 0.88, "dimensions_of_bonding": 3, "is_polar": true, "nearest_neighbours_Å": {"Co–Ni": 2.41, "Co–Co": 2.43, "Ni–Pt": 2.52}, "neighbours": {"Co1 and Co4": "4 Ni at 2.41 to 2.64 Å, 6 Co at 2.44 to 2.63 Å and 2 Pt at 2.53 to 2.55 Å [cuboctahedron]", "Co2": "3 Co (2 at 2.43 and 1 at 2.63 Å), 8 Ni at 2.46 to 2.59 Å and 1 Pt at 2.57 Å [cuboctahedron]", "Co3": "7 Co at 2.43 to 2.57 Å, 4 Ni at 2.45 to 2.57 Å and 1 Pt at 2.56 Å [cuboctahedron]", "Co5": "5 Ni at 2.43 to 2.51 Å, 6 Co at 2.43 to 2.57 Å and 1 Pt at 2.56 Å [cuboctahedron]", "Ni1": "8 Co at 2.47 to 2.51 Å and 4 Ni at 2.47 to 2.50 Å [cuboctahedron]", "Ni2": "5 Co at 2.43 to 2.62 Å, 5 Ni at 2.48 to 2.53 Å and 2 Pt at 2.52 and 2.55 Å [cuboctahedron]", "Ni3": "6 Co at 2.41 to 2.54 Å, 5 Ni at 2.49 to 2.53 Å and 1 Pt at 2.55 Å [cuboctahedron]", "Ni4": "6 Co at 2.46 to 2.64 Å, 4 Ni at 2.47 to 2.52 Å and 2 Pt at 2.53 and 2.55 Å [cuboctahedron]", "Pt": "5 Ni (1 at 2.52, 1 at 2.53 and 3 at 2.55 Å) and 7 Co at 2.53 to 2.57 Å [cuboctahedron]"}, "lowest_mixture_of_other_formulas": [{"formula": "CoNi", "space_group": "Pmma", "share_of_atoms": 0.6, "formation_energy_eV_per_atom": -0.024, "structure_is_from": "our own calculations"}, {"formula": "Co2NiPt", "space_group": "Cmcm", "share_of_atoms": 0.4, "formation_energy_eV_per_atom": -0.117, "structure_is_from": "our own calculations"}], "energy_above_that_mixture_meV_per_atom": 45}, "run_times": {"relaxation_and_ground_state": ["The learned potential PET-OMat, first guess at the structure, which DFT may not use (10 atoms): 11 s on 4 vCPUs (AMD EPYC).", "r²SCAN single point (10 atoms, 84 k-points, spin-polarised): 35 s on 4 vCPUs (Intel Xeon).", "r²SCAN single point, 56 runs: from 20 s (10 atoms, 486 k-points, light settings) to 2.2 min (20 atoms, 400 k-points, spin-polarised) on 16 vCPUs, summing to 59 min.", "r²SCAN relaxation, 4 runs (spin-polarised): from 94 s (10 atoms, 420 k-points, 5 steps) to 4.5 min (20 atoms, 196 k-points, 9 steps) on 16 vCPUs, summing to 12 min.", "r²SCAN single point with band energies, 3 runs (10 atoms, 960 k-points, bands at 358 k-points, spin-polarised): 74 s to 2.0 min each on 16 vCPUs (AMD EPYC), summing to 5.0 min.", "r²SCAN single point with density of states (10 atoms, 196 k-points, 1,568-point k-mesh for the density of states, spin-polarised): 74 s on 16 vCPUs (AMD EPYC).", "r²SCAN+SOC single point with density of states (10 atoms, 196 k-points, 1,568-point k-mesh for the density of states): 3.4 min on 16 vCPUs (AMD EPYC).", "Together these used 21 vCPU-hours."]}}